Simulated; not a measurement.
{"formula": "LaN", "space_group": "Fm-3m", "property": "sound speeds, the Debye temperature, and rough estimates of the thermal conductivity", "method": {"name": "Christoffel's equation for sound, starting from the crystal as relaxed in vdW-DF3-opt2", "program": "VASP 6.6.1", "run_in": "vdW-DF3-opt2", "by_quantity": ["Debye temperature, longitudinal speed of sound, transverse speed of sound: vdW-DF3-opt2, from the elastic constants"], "in_general": "The elastic constants, from strained cells in the ground state's own method, give the speeds and the Debye temperature. Cahill's model gives the conductivity of a glass, and Slack's formula a rough one for the crystal, with no scattering calculated and the anharmonicity guessed from Poisson's ratio. In our test on 51 measured crystals, with r²SCAN's elastic constants, Slack's was typically off by a factor of 2.6, either way. The ground state's own program gives the stresses. Our own scripts fit the elastic constants to them, and apply the published formulas."}, "values": {"longitudinal_sound_speed_of_a_polycrystal_in_km/s": 5.66, "shear_sound_speed_of_a_polycrystal_in_km/s": 3.19, "Debye_mean_of_the_sound_speeds_in_km/s": 3.55, "highest_sound_speed_in_any_direction_in_km/s": 5.69, "lowest_sound_speed_in_any_direction_in_km/s": 3.16, "acoustic_impedance_of_a_polycrystal_in_MRayl": 39.2, "Debye_temperature_from_the_elastic_constants_in_K": 401, "least_lattice_thermal_conductivity_at_300_K_by_Cahill's_model_in_W/(m_K)": 0.86, "lattice_thermal_conductivity_at_300_K_by_Slack's_formula_in_W/(m_K)": null}, "structure": {"cell": {"a": 5.276}, "sites": [["La", "4a", 0, 0, 0], ["N", "4b", 0.5, 0.5, 0.5]], "relaxed_in": "vdW-DF3-opt2", "starting_structure": "a measured one from the Crystallography Open Database"}, "notes_on_the_results": {"notes": ["Sound, from the elastic constants by VASP's vdW-DF3-opt2: in a polycrystal 5.66 km/s lengthwise and 3.19 in shear, from a bulk modulus of 128 GPa, a shear modulus of 70.4 GPa and a density of 6.92 g/cm³. Its acoustic impedance is 39.2 MRayl.", "The three waves' speeds in km/s are 5.69, 3.16 and 3.16 along a. Over all directions they range from 3.16 to 5.69.", "Debye temperature: 401 K, from a mean speed of 3.55 km/s, which is over the single crystal's directions and weights the slowest waves most.", "Cahill's model gives 0.86 W/(m K) at 300 K for the conductivity that its lattice would have as a glass, which is roughly the least that it could have.", "In vdW-DF3-opt2 it is a metal, whose electrons carry and scatter heat, so Slack's estimate is left out."]}, "run_times": {"this_calculation": ["The learned potential PET-OMat, finite-difference Hessian to precondition DFT's relaxation, 2 runs (2 atoms): 1 s each on 4 vCPUs (Intel Xeon).", "VASP, vdW-DF3-opt2 relaxation in a fixed cell for the elastic constants, 2 runs (2 atoms, 22×22×22 k-mesh, 1 step): 74 s to 2.0 min each on 16 vCPUs (AMD EPYC).", "Together these used 52 vCPU-minutes."]}}